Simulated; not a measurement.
{"material": "amorphous SiO₂/largely crystalline HfO₂ with an oxide layer of 50% Ba and 50% Ca", "family": "dipole layers between amorphous silica and largely crystalline hafnia", "design": {"dopant": "Ca", "codopant": "Ba", "share": 50}, "added_cations_1e14_per_cm2": {"Ba": 3.63, "Ca": 3.63}, "method": "Learned potentials made this structure. NEP89 quenched the two films, and PET-MAD relaxed them, and then, with every mass set to 25 u, melted the middle of the stack at 5000 K, held it at 3200 K for 4.5 ps, cooled it to 1400 K in 9 ps and then to 100 K, and relaxed it. r²SCAN at 500 eV (PAW, Γ point, dipole correction) then relaxed it for up to 12 steps, towards 0.12 eV/Å. Atoms tagged 0 stayed where the potentials put them, and those tagged 2 moved as one body. The undoped stacks' and crystalline oxides' values were calculated beforehand in the DFT code, with the same PAW files. A threshold shift is the vacuum step of a blank, which is the same stack with a layer of HfO₂, less this stack's.", "check_against_measurements": "This method missed its check: for six elements, differences between mean shifts were 0.32 V off, where 0.25 was allowed and predicting no change gives 0.44. That supports a large change's direction, and not its size. The other quantities are unchecked. No measured shift was compared for Ba. No measured shift was compared for Ca.", "limits": "There is no silicon channel, gate metal or fixed charge, and the layer was put at the interface by hand. The potentials have no explicit long-range electrostatics. PET-MAD's energies favour large dipoles more than r²SCAN's do, so it probably exaggerates differences between layers. The slab's free faces can set its gap. The melt's height is fixed by an assumed volume for each oxide, which the added thickness mostly repeats.", "note": "This is one small glass. Its step scatters from glass to glass by 0.6 to 1.2 V, depending on the layer, so only the mean of many is a prediction. A state's shares are as the DFT code divides it among the atoms, and another division would give other shares.", "zero_of_the_shifts": "The blank only adds HfO₂ to HfO₂, which should shift nothing, yet its vacuum step lies 0.26 ± 0.05 V from that of the stack with no layer, for an unknown cause. So the zero of these shifts is unsure by about that much, and those from the blank were mostly more negative than the measured ones.", "threshold_shift_of_all_cells_V": {"mean": -1.093, "standard_error": 0.077, "cells": 128, "mean_from_the_stack_with_no_layer": -0.828}, "r2SCAN": {"vacuum_step_hafnia_less_silica_eV": 0.062, "slab_gap_eV": 3.971, "highest_filled_state_shares": {"O": 0.95, "Si": 0.0, "Hf": 0.05, "Ca": 0.0, "Ba": 0.0}, "lowest_empty_state_shares": {"O": 0.68, "Si": 0.17, "Hf": 0.08, "Ca": 0.03, "Ba": 0.04}, "threshold_shift_V": -1.707, "largest_force_left_eV_per_angstrom": 0.032, "dopants": {"Ba": {"effective_coordination_number": 6.2, "oxygen_bond_angstrom": 2.743, "share_of_its_oxygens_on_Si": 0.48, "share_of_its_oxygens_on_Hf": 0.59}, "Ca": {"effective_coordination_number": 4.8, "oxygen_bond_angstrom": 2.33, "share_of_its_oxygens_on_Si": 0.15, "share_of_its_oxygens_on_Hf": 0.85}}, "Si_O_Si_bridges": 45, "oxygens_on_one_Si": 6, "O_O_bonds": 0}, "structure_from_the_learned_potentials": {"cell_angstrom": [10.5, 10.5, 29.0], "elements": "O Si Si O O Si Si O O Si O O Si O O O O O Si O O O O O O O O O Si O O Si O O O Si Si O O O Si O O O Si O O Si O O Si Si Si O Si O O O O Si O O Si Si Si O Si Si O O O O O O Hf O Hf Hf O O O O Hf Hf O Hf O O O O O O Hf Hf O O Hf Hf O O Hf O O Hf Hf O O O O Hf Hf O O Hf O O Hf O O O O O Hf O O Hf O Hf O Hf O O O O Hf O O O Hf O O O O Hf Ca O Ba Ca O O Ca Ba O O Ba O O O Ba Ca", "tags": "0111010000010110100011110101010100000000111101111010001110010101110110011122112221212211122212112211221222211112112111221212121112222212112211211111111111111111", "positions_angstrom": [[0.079, 10.281, 7.599], [8.518, 3.3, 11.518], [7.079, 5.593, 10.664], [0.866, 3.668, 9.784], [1.404, 2.57, 7.395], [6.894, 3.257, 9.03], [5.028, 10.358, 6.963], [2.867, 2.865, 5.285], [10.083, 4.404, 7.618], [9.795, 4.608, 6.007], [2.537, 8.238, 8.367], [8.137, 2.804, 9.987], [1.362, 2.436, 5.773], [8.432, 8.98, 12.045], [4.318, 0.448, 10.827], [9.0, 10.304, 5.44], [7.387, 7.147, 10.428], [5.268, 10.115, 8.542], [1.043, 3.939, 8.195], [8.203, 4.44, 5.656], [8.592, 9.195, 9.267], [5.926, 5.182, 11.721], [1.564, 1.241, 11.07], [0.776, 9.239, 9.991], [4.459, 1.349, 6.659], [0.199, 10.056, 12.412], [0.972, 0.906, 5.383], [4.095, 8.275, 10.382], [0.024, 10.211, 5.961], [1.94, 3.641, 12.241], [4.045, 9.175, 6.43], [4.5, 2.075, 10.611], [6.815, 3.069, 7.439], [0.403, 8.743, 5.44], [2.076, 5.134, 7.8], [9.358, 0.05, 8.651], [3.682, 5.298, 8.022], [0.218, 3.483, 5.246], [10.279, 6.094, 5.557], [7.656, 1.917, 5.32], [5.808, 3.854, 12.701], [9.926, 8.028, 14.034], [8.462, 4.967, 11.282], [3.203, 2.783, 10.014], [0.621, 7.326, 6.18], [3.891, 5.685, 9.61], [5.385, 4.318, 14.138], [4.904, 9.635, 10.048], [6.373, 9.5, 10.74], [2.228, 7.192, 5.969], [9.482, 9.385, 13.293], [4.264, 2.882, 6.131], [7.805, 0.562, 6.185], [8.265, 0.832, 7.73], [0.485, 0.077, 10.91], [5.688, 2.344, 9.584], [6.733, 4.866, 9.26], [6.435, 10.212, 6.181], [4.238, 3.925, 7.388], [3.268, 6.825, 10.637], [4.31, 6.599, 7.268], [1.627, 6.871, 10.115], [3.308, 7.849, 6.978], [1.811, 2.856, 10.878], [1.126, 7.975, 9.027], [9.818, 0.782, 10.005], [7.058, 3.302, 5.868], [7.772, 8.702, 10.582], [8.824, 0.05, 14.233], [5.545, 3.432, 5.251], [0.199, 7.421, 7.765], [4.823, 2.667, 12.088], [9.98, 7.328, 20.022], [9.159, 1.668, 18.123], [4.176, 3.725, 22.228], [0.294, 3.728, 23.702], [3.99, 8.93, 19.46], [4.897, 0.179, 16.326], [5.591, 5.48, 21.745], [3.062, 5.475, 21.94], [2.736, 0.224, 23.75], [7.73, 5.551, 19.003], [6.84, 1.974, 23.328], [8.463, 3.834, 18.223], [8.313, 5.476, 21.94], [6.84, 8.974, 23.328], [2.558, 3.346, 15.672], [6.517, 3.301, 18.495], [7.502, 0.023, 16.832], [7.985, 7.224, 23.752], [5.545, 3.728, 23.7], [5.589, 1.978, 21.743], [10.105, 6.511, 15.56], [1.591, 8.973, 23.33], [1.269, 0.364, 18.678], [8.203, 7.211, 16.32], [1.59, 5.474, 23.331], [4.177, 7.225, 22.229], [1.283, 7.246, 16.103], [9.84, 8.968, 17.989], [1.59, 1.974, 23.328], [0.295, 0.228, 23.701], [0.353, 1.393, 15.943], [9.428, 3.725, 22.228], [9.427, 7.227, 22.228], [0.294, 7.23, 23.704], [0.34, 1.979, 21.745], [7.24, 3.019, 12.53], [9.577, 0.12, 20.144], [6.28, 7.837, 16.695], [5.185, 2.026, 19.508], [3.063, 8.974, 21.94], [8.189, 3.181, 16.212], [8.828, 1.327, 16.036], [7.986, 0.224, 23.751], [5.566, 9.039, 15.23], [8.842, 7.022, 18.372], [9.556, 3.578, 19.949], [2.735, 7.222, 23.753], [3.062, 1.977, 21.939], [6.676, 0.683, 19.594], [8.312, 8.976, 21.94], [2.22, 1.974, 16.938], [2.736, 3.724, 23.754], [4.235, 7.118, 20.125], [9.426, 0.226, 22.227], [4.05, 0.309, 20.131], [0.183, 1.888, 19.544], [1.454, 3.022, 18.515], [4.176, 0.226, 22.227], [5.544, 0.229, 23.701], [0.341, 5.48, 21.746], [8.312, 1.976, 21.938], [5.544, 7.228, 23.704], [0.499, 9.131, 19.633], [0.341, 8.978, 21.744], [2.169, 8.362, 18.89], [7.235, 8.295, 18.58], [6.841, 5.474, 23.33], [5.591, 8.978, 21.745], [4.914, 9.136, 17.756], [9.833, 5.449, 17.442], [7.986, 3.724, 23.753], [8.02, 10.214, 18.712], [5.766, 3.507, 16.19], [4.27, 1.77, 17.667], [0.349, 5.762, 12.034], [1.254, 9.394, 16.592], [5.333, 6.172, 16.905], [3.106, 6.507, 12.169], [5.588, 5.428, 19.411], [1.71, 5.466, 19.445], [2.957, 0.232, 15.975], [4.228, 3.703, 20.106], [6.317, 0.276, 13.172], [0.208, 5.081, 14.429], [5.815, 1.492, 15.229], [9.848, 2.872, 12.215], [3.24, 5.769, 14.69], [0.816, 2.923, 14.051]]}, "structure_after_r2SCAN": {"cell_angstrom": [10.5, 10.5, 29.0], "elements": "O Si Si O O Si Si O O Si O O Si O O O O O Si O O O O O O O O O Si O O Si O O O Si Si O O O Si O O O Si O O Si O O Si Si Si O Si O O O O Si O O Si Si Si O Si Si O O O O O O Hf O Hf Hf O O O O Hf Hf O Hf O O O O O O Hf Hf O O Hf Hf O O Hf O O Hf Hf O O O O Hf Hf O O Hf O O Hf O O O O O Hf O O Hf O Hf O Hf O O O O Hf O O O Hf O O O O Hf Ca O Ba Ca O O Ca Ba O O Ba O O O Ba Ca", "tags": "0111010000010110100011110101010100000000111101111010001110010101110110011122112221212211122212112211221222211112112111221212121112222212112211211111111111111111", "positions_angstrom": [[0.079, 10.281, 7.599], [8.567, 3.23, 11.479], [7.145, 5.538, 10.655], [0.897, 3.642, 9.775], [1.404, 2.57, 7.395], [6.911, 3.214, 9.029], [5.028, 10.358, 6.963], [2.867, 2.865, 5.285], [10.083, 4.404, 7.618], [9.795, 4.608, 6.007], [2.537, 8.238, 8.367], [8.175, 2.752, 9.942], [1.362, 2.436, 5.773], [8.505, 8.907, 11.949], [4.37, 0.405, 10.845], [9.0, 10.304, 5.44], [7.464, 7.078, 10.356], [5.268, 10.115, 8.542], [1.043, 3.939, 8.195], [8.203, 4.44, 5.656], [8.601, 9.166, 9.196], [6.004, 5.156, 11.73], [1.594, 1.183, 11.005], [0.759, 9.204, 9.975], [4.459, 1.349, 6.659], [0.249, 10.003, 12.404], [0.972, 0.906, 5.383], [4.103, 8.249, 10.362], [0.024, 10.211, 5.961], [1.985, 3.572, 12.214], [4.045, 9.175, 6.43], [4.537, 2.031, 10.604], [6.815, 3.069, 7.439], [0.403, 8.743, 5.44], [2.076, 5.134, 7.8], [9.358, 0.05, 8.651], [3.682, 5.298, 8.022], [0.218, 3.483, 5.246], [10.279, 6.094, 5.557], [7.656, 1.917, 5.32], [5.866, 3.806, 12.682], [9.965, 7.896, 13.936], [8.531, 4.896, 11.244], [3.237, 2.718, 9.984], [0.621, 7.326, 6.18], [3.906, 5.66, 9.603], [5.445, 4.254, 14.119], [4.926, 9.599, 10.04], [6.405, 9.409, 10.683], [2.228, 7.192, 5.969], [9.528, 9.268, 13.229], [4.264, 2.882, 6.131], [7.805, 0.562, 6.185], [8.265, 0.832, 7.73], [0.495, 0.038, 10.904], [5.722, 2.277, 9.567], [6.75, 4.817, 9.263], [6.435, 10.212, 6.181], [4.238, 3.925, 7.388], [3.287, 6.8, 10.631], [4.31, 6.599, 7.268], [1.65, 6.845, 10.1], [3.308, 7.849, 6.978], [1.845, 2.8, 10.849], [1.134, 7.949, 9.028], [9.804, 0.739, 10.026], [7.058, 3.302, 5.868], [7.812, 8.637, 10.511], [8.83, -0.1, 14.159], [5.545, 3.432, 5.251], [0.199, 7.421, 7.765], [4.861, 2.654, 12.056], [9.938, 7.124, 19.88], [9.133, 1.477, 17.991], [4.134, 3.506, 22.09], [0.252, 3.508, 23.565], [3.974, 8.717, 19.334], [4.848, -0.022, 16.199], [5.549, 5.261, 21.608], [3.02, 5.256, 21.802], [2.694, 0.004, 23.613], [7.679, 5.357, 18.864], [6.797, 1.755, 23.191], [8.421, 3.648, 18.107], [8.271, 5.256, 21.803], [6.798, 8.754, 23.191], [2.577, 3.173, 15.614], [6.494, 3.085, 18.383], [7.456, -0.113, 16.682], [7.943, 7.004, 23.615], [5.503, 3.509, 23.563], [5.546, 1.758, 21.605], [10.093, 6.331, 15.485], [1.549, 8.753, 23.192], [1.213, 0.174, 18.518], [8.172, 7.019, 16.172], [1.548, 5.254, 23.193], [4.135, 7.006, 22.092], [1.276, 7.063, 16.007], [9.801, 8.758, 17.851], [1.548, 1.755, 23.191], [0.252, 0.008, 23.564], [0.36, 1.241, 15.834], [9.385, 3.506, 22.091], [9.384, 7.007, 22.091], [0.252, 7.01, 23.567], [0.298, 1.759, 21.607], [7.291, 2.967, 12.49], [9.542, -0.086, 19.999], [6.249, 7.65, 16.546], [5.162, 1.805, 19.402], [3.021, 8.755, 21.803], [8.16, 3.013, 16.087], [8.835, 1.18, 15.941], [7.944, 0.004, 23.614], [5.55, 8.864, 15.082], [8.791, 6.829, 18.247], [9.513, 3.368, 19.815], [2.693, 7.002, 23.615], [3.02, 1.757, 21.802], [6.646, 0.454, 19.465], [8.27, 8.756, 21.803], [2.216, 1.778, 16.861], [2.694, 3.505, 23.616], [4.185, 6.893, 19.978], [9.384, 0.006, 22.09], [4.01, 0.102, 19.989], [0.154, 1.69, 19.428], [1.435, 2.825, 18.421], [4.133, 0.006, 22.09], [5.502, 0.01, 23.564], [0.299, 5.26, 21.608], [8.27, 1.757, 21.801], [5.502, 7.009, 23.566], [0.454, 8.926, 19.503], [0.298, 8.759, 21.607], [2.141, 8.197, 18.767], [7.204, 8.118, 18.414], [6.799, 5.254, 23.192], [5.549, 8.759, 21.608], [4.88, 8.93, 17.618], [9.807, 5.267, 17.326], [7.944, 3.504, 23.615], [7.995, 10.032, 18.552], [5.701, 3.286, 16.11], [4.259, 1.56, 17.545], [0.414, 5.688, 12.02], [1.21, 9.225, 16.479], [5.275, 6.003, 16.742], [3.136, 6.471, 12.155], [5.536, 5.206, 19.303], [1.68, 5.276, 19.338], [2.916, 0.025, 15.868], [4.185, 3.481, 19.966], [6.36, 0.123, 13.121], [0.209, 4.918, 14.356], [5.686, 1.326, 15.074], [9.898, 2.756, 12.138], [3.269, 5.659, 14.702], [0.859, 2.782, 14.007]]}, "run_times": ["melt and quench of 2 cells with the learned potential PET-MAD, 64 runs (160 atoms): 1,966 to 6,242 s each on 4 vCPUs (AMD EPYC, Intel Xeon).", "r²SCAN relaxation, 128 runs (160 atoms): 118 to 1,112 s each on 16 vCPUs (AMD EPYC, Intel Xeon).", "HSE06 single point, 4 runs (160 atoms): 519 to 1,405 s each on 16 vCPUs (AMD EPYC, Intel Xeon)."]}